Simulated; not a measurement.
{"film": "amorphous Y₂O₃", "guest": "In", "method": "Plane-wave PAW DFT in our DFT code, at Γ, in fixed periodic cells with one added atom of the guest. Many starts were proposed by a learned potential, and r²SCAN found every structure here, with a cutoff of 330 eV, coarse grids and a held total spin. Energies are single points at those structures, with a free spin and the program's search for lower electronic states, in r²SCAN, r²SCAN+rVV10 and PBEsol at 570 eV, and in HSE06 and DD-PBE0 at 510 eV. (The cutoffs are smooth, and the program's warnings quote their upper ends, 10% higher.) Another method may prefer another site, spin or path than r²SCAN's. DD-PBE0 is PBE0 with 1/ε∞ of exact exchange, here 0.26. A full shell with a wide gap was tested for a magnetic state only in r²SCAN. There is no spin–orbit coupling, and no thermal or zero-point term. A cell's highest filled and lowest empty Kohn–Sham levels are given where they lie at the guest, shifted for its images, which can put them outside the gap.", "cells": "The film is modelled by 6 periodic cells, with no surface, which were chosen from 12 for a low energy and a wide gap. First the learned potential PET-MAD-S 1.6 quenched them from the melt at a median rate of about 600 K/ps, with springs to keep hot anions from pairing. r²SCAN, in an earlier build of our DFT code, then aged each by keeping whichever of over 100 local disturbances lowered it, and r²SCAN+rVV10 relaxed it to zero stress. This record uses 2 of them.", "check_against_measurements": "We found no measured energy of solution or charge level to check these against. Ten ions' bonds in silica, two silicate glasses and As₂Se₃ were a mean of 3.7% from those in X-ray absorption, and mostly too long, which missed our mark of 3%. The measured ions have compensating charges nearby, which these lack, and six are in a glass of another composition.", "known_errors": "Cells scatter by a median 0.14 eV, and in 10 trials another seed's first search moved the stablest energy by a mean of 0.15 eV (each about 6% of a typical one), and at worst by 0.65 eV. In cells four times as large, 9 energies at charge +1 moved by a mean of 0.02 eV (about 1%), 16 at +2 by 0.10 eV (2%), and 10 at higher charges by 0.25 eV (5%), and at worst by 0.53 eV. About a tenth of charged sites have a potential that is centred away from the guest, and can be further off. VASP's r²SCAN, at the same structures, differed from 21 energies of solution by a mean of 0.04 eV (1.5%). A search twice as hard found a site over 0.1 eV lower for 16 of 81 charges, and ended that much higher for 3. Real films have rarer and deeper sites, and other defects, than a few small cells do, and their density may differ.", "film_alone": {"atoms_in_a_cell": {"O": 63, "Y": 42}, "density_g_per_cm3": 5.17, "r²SCAN_permittivity_at_Γ_as_a_median_of_three_cells": {"static": 17.87, "optical": 3.85}, "gap_at_Γ_eV": {"r²SCAN": 4.31, "r²SCAN+rVV10": 4.23, "PBEsol": 3.71, "HSE06": 5.28, "DD-PBE0": 6.1}}, "definitions": "An energy of solution is that of moving one atom from its own crystal (tetragonal In, relaxed in each semilocal method on a dense mesh), or from the vacuum, to the lowest site found in a cell. Any electrons go to or from the middle of that method's gap. A real contact sets another Fermi level, and each eV higher adds the charge × 1 eV, so a negative energy needn't mean that the metal dissolves. A charge is the whole cell's, and needn't be the guest's oxidation state. Its images are corrected by Kumagai and Oba's scheme. Charges from 0 to +3 were tried. A learned potential relaxed over 100 starts in a cell, in its voids and its bonds, and at each charge r²SCAN relaxed the lowest few and some others. In cell 2 r²SCAN also started from low sites found there for Rh and Tl. The guest replaces no atom, so a slow reaction with the film could end lower. A charge has values only if r²SCAN leaves no loose electron, hole or spin in the film in at least half of the cells, though the film's own bonds may take up or give a pair of electrons. A level under 0 or over the gap lies in a band. Two of the film's atoms count as bonded up to 0.33 Å over their covalent radii's sum, unless both are Si, Ge, B or P and they share two or more N, O or C neighbours. A bond is listed as broken or made only if their distance also changes by over 0.5 Å, and a metal's contacts with metals, Si or Ge aren't listed.", "references'_moments_μB": {"the_free_atom": 1.0}, "methods_agree_on": {"the_sign_from_its_crystal": false, "the_sign_from_the_free_atom": true}, "doubts": ["Some of these results are doubtful; see the notes after them."], "notes_on_the_results": {"doubts": ["At charge 0 in cell 2, the film ends 0.15 eV lower in r²SCAN once the guest is taken out again, and that gain isn't counted.", "At charge +1 in cell 2, the film ends 0.15 eV lower in r²SCAN once the guest is taken out again, and that gain isn't counted.", "At charge +2 in cell 2, the film ends 0.15 eV lower in r²SCAN once the guest is taken out again, and that gain isn't counted."]}, "run_times": ["the guest's starting places, by geometry alone, 2 runs: 14 s each on 4 vCPUs (Intel Xeon).", "relaxations with a learned potential, and not DFT, 16 runs (106 atoms): 7 to 23 s each on one shared H100.", "relaxations at each charge, in r²SCAN at the searches' cutoff, in our DFT code, 2 runs (106 atoms): 2,506 to 3,607 s each on 8 vCPUs (Intel Xeon).", "single points in r²SCAN, then r²SCAN+rVV10, then PBEsol, with the search for lower states, in our DFT code, 10 runs (105 to 106 atoms): 112 to 614 s each on 8 vCPUs (AMD EPYC, AMD EPYC 9755).", "single points in HSE06, then DD-PBE0, with the search for lower states, in our DFT code, 2 runs (105 atoms): 14 to 20 s each on one H200.", "relaxations of the film with the guest taken out, in r²SCAN at the searches' cutoff, in our DFT code, 5 runs (105 atoms): 201 to 462 s each on 4 vCPUs (AMD EPYC 9755).", "single points in r²SCAN, with the search for lower states, in our DFT code, 5 runs (105 atoms): 144 to 408 s each on 8 vCPUs (AMD EPYC 9755).", "single points in HSE06, then DD-PBE0, with the search for lower states, in our DFT code, 8 runs (106 atoms): 15 to 42 s each on one H100.", "relaxations at each charge, in r²SCAN at the searches' cutoff, in our DFT code, 4 runs (106 atoms): 385 to 1,089 s each on 4 vCPUs (AMD EPYC 9755).", "the free atom in r²SCAN, in our DFT code (1 atoms): 252 s on 8 vCPUs (AMD EPYC).", "the free atom in r²SCAN+rVV10, in our DFT code (1 atoms): 210 s on 8 vCPUs (AMD EPYC).", "the free atom in PBEsol, in our DFT code (1 atoms): 164 s on 8 vCPUs (AMD EPYC).", "the free atom in HSE06, in our DFT code (1 atoms): 143 s on 8 vCPUs (AMD EPYC).", "the free atom in DD-PBE0, in our DFT code (1 atoms): 288 s on 8 vCPUs (Intel Xeon).", "the guest's own crystal, relaxed in r²SCAN, in our DFT code (1 atoms): 46 s on 8 vCPUs (AMD EPYC).", "the guest's own crystal, relaxed in r²SCAN+rVV10, in our DFT code (1 atoms): 32 s on 8 vCPUs (AMD EPYC).", "the guest's own crystal, relaxed in PBEsol, in our DFT code (1 atoms): 26 s on 8 vCPUs (AMD EPYC)."]}